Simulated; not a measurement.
{"formula": "KBaPS4", "space_group": "Pnma", "property": "band gap under pressure", "method": {"name": "r²SCAN+rVV10, from cells of slightly less and more volume with the shape and atoms relaxed, at 0 K", "program": "dft", "known_error": "In our tests of r²SCAN on nine mostly stiff crystals without moments, the gap's dE/d ln V was on average 1.0 eV from the measured one and its dE/dP 7 meV per GPa, though a soft crystal's error per GPa can be many times that."}, "notes": ["The remaining notes are on the crystal's structure and ground state.", "The gap in r²SCAN+rVV10 is typically 20 to 30% too narrow, by our tests."], "values": {"gap_slope_with_pressure_meV_per_GPa": -197, "gap_slope_with_log_volume_eV": 3.71, "least_direct_gap_slope_with_log_volume_eV": 3.47, "hydrostatic_bulk_modulus_GPa": 18.8}, "structure": {"cell": {"a": 11.662, "b": 6.667, "c": 9.852}, "sites": [["K", "4c", 0.1107, 0.25, 0.1674], ["Ba", "4c", 0.1449, 0.25, 0.6133], ["P", "4c", 0.3188, 0.25, 0.8973], ["S", "4c", 0.4155, 0.25, 0.0719], ["S", "4c", 0.4157, 0.25, 0.7238], ["S", "8d", 0.2168, 0.002, 0.8927]], "relaxed_in": "r²SCAN+rVV10", "starting_structure": "a measured one from the Crystallography Open Database"}, "ground_state": {"method": "r²SCAN+rVV10", "program": "dft", "energy_above_hull_meV_per_atom": 0, "band_gap_eV": 2.56, "magnetic_order": "none"}, "notes_on_the_results": {"notes": ["With 2% less and more volume (steps of 0.02 in ln V), and the shape and atoms relaxed, the pressure changes by +0.39 and −0.36 GPa, which is a bulk modulus of 18.8 GPa. Each 1% of volume changes a by 0.84%, b by 0.27% and c by −0.10%.", "The r²SCAN+rVV10 gap changes by −75 meV when squeezed and by +73 meV when stretched, so dE/d ln V is 3.71 eV and dE/dP is −197.4 meV per GPa.", "The least direct gap changes by −70 meV when squeezed and by +68 meV when stretched, so its dE/d ln V is 3.47 eV and its dE/dP is −184.6 meV per GPa."]}, "run_times": {"this_property": ["r²SCAN+rVV10 relaxation in a fixed cell, 6 runs (28 atoms, 48 k-points): from 17 s (3 steps) to 51 s (6 steps) on 16 vCPUs (AMD EPYC), summing to 3.4 min.", "r²SCAN+rVV10 single point with band energies, 3 runs (28 atoms, 12 k-points, bands at 20 k-points): 11 to 18 s each on 16 vCPUs (AMD EPYC), summing to 42 s.", "Together these used 66 vCPU-minutes."]}}